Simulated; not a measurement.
{"fragment": "CHCHCHC", "formula": "C4H3", "covered_by": "N*, 4 in the cell, or 3.9 a nm²", "face": "Ir(111)", "about": "Part of a network of reactions for the thermal atomic layer deposition of Ir on itself. The slab was cut from the crystal at rev-vdW-DF2's lattice (a = 3.859 Å), and is 11.1 Å thick, with its lowest 67% of atoms held. In rev-vdW-DF2's tests of this slab with Cl, CO and an adatom, a finer k-mesh than the energies' moved an energy of adsorption by up to 0.02 eV (1.0%), a wider cell (where the site was the same) by 0.05 eV (2.3%), and more held layers by 0.06 eV (2.9%), where the percentages are of those energies' mean size.", "method": "Plane-wave PAW DFT in our DFT code. rev-vdW-DF2 made the structures and vibrations, from starts that learned potentials proposed, and r²SCAN+rVV10, optB88-vdW and RPBE are single points on those structures. optB88-vdW is close kin to rev-vdW-DF2, so their agreement shows little. RPBE has no dispersion, so it binds large fragments too weakly, to the slab and to each other. A star marks what is adsorbed. Energies are electronic, with no zero-point energy unless they say so. PET-MAD ran with D3 dispersion. The slab is Ir96, with its lowest 64 atoms held, in a cell of 1.03 nm² by 27.5 Å, with a dipole correction. Its k-mesh is 2×2 shifted for structures and 3×3 shifted for energies, which are extrapolated from a Gaussian smearing of 0.2 eV. Each energy had a search for lower electronic states. rev-vdW-DF2's also tested for a magnet, and the other methods have spin only where it found one. In a bond or a structure the slab's atoms are marked (s) and the layer's (l), and z is from the slab's highest atom under the layer alone. Atoms count as bonded within 1.22 times the sum of their covalent radii plus 0.1 Å, and hollows of different stacking aren't told apart. Wavenumbers are with the slab held still, so by the reduced mass the stretch of a bond to one of its atoms is too low, by up to about half where that atom is much the lighter. The layer is held still too, so the stretch of a heavy atom's bond to one of its light atoms can be several times too low. The layer's copies are spectators, and whatever the equation names is added to them. Every structure has that same count, which stay whole on the slab but are arranged anew, and its energy is taken against the layer alone, as its own search arranged it, which needn't be the lowest way. What is added can squeeze the spectators into the rest of a small cell, which can cost more than on a wide face at this coverage. Only a metal atom that is added, bare or in a complex, may bond to spectators, and not if one of its ligands is their like. Any other bond to one counts as another species, and so as another step. Whether such a layer would form, or last at a process's temperature, isn't tested here.", "the_layer_alone_in_rev-vdW-DF2": {"copies_by_their_bonds": {"N to 3 Ir": 4}}, "known_errors": ["Against 9 binding energies of H, O and small molecules on Ru, Rh and Ir, derived from measurements, the mean absolute error was 0.33 eV (29% of the mean size) in rev-vdW-DF2, 0.49 (43%) in r²SCAN+rVV10, 0.33 (29%) in optB88-vdW and 0.29 (25%) in RPBE. In rev-vdW-DF2, all of them were too strong. RPBE's error is mostly that of NH₃ and two alkanes, which it binds too weakly or not at all. In rev-vdW-DF2, 7 differences between them of over 0.2 eV (0.61 on average) were 25% off, and 100% had the right sign. So rev-vdW-DF2 missed our pass mark (0.2 eV and 25%, with differences under 50% off and 85% right in sign). Trends between faces are barely tested. No measured case had a halogen, a precursor or a large ligand, or was on Mo or a compound.", "That check is of clean faces. Among spectators only two values were checked, water's binding among O on Ru and CO's barrier to burning among O on Rh (with 0.44 of a layer, against the measured 0.5), and the mean absolute error was 0.18 eV (20% of the mean size) in rev-vdW-DF2, 0.33 (37%) in r²SCAN+rVV10, 0.18 (21%) in optB88-vdW and 0.27 (30%) in RPBE. These are too few for a pass.", "A lower arrangement may exist. A fragment that is no step's reactant has seldom had such a start.", "Of 161 random states and tops on covered faces, a search twice as long from another seed found one lower by over 0.1 eV for 29 (18%), by 1.12 eV at most, and only a higher one for 25. It found one for 1 of the 2 that had none.", "In 14 random cases with no spin in the narrower cells, VASP's r²SCAN+rVV10 gave the saddles' heights over their two ends within 0.008 eV of this program's on average (1.0% of their mean size), and 0.04 eV at worst."], "search": "The learned potential PET-MAD relaxed 72 starts, and then 32 changes to the lowest. Some were set aside, as it bonded to a spectator (8 starts); it broke up (5 starts). Another learned potential relaxed the lowest again. DFT relaxed 5 of the proposed structures.", "reaction": "4 CH4(g) → CHCHCHC* + 6.5 H2(g)", "its_energy_eV": {"covered": {"rev-vdW-DF2": 4.38, "r²SCAN+rVV10": 4.71, "optB88-vdW": 4.57, "RPBE": 5.9, "range": "1.52 eV, 31% of their mean size (0.33 eV without RPBE)", "signs": "agree"}, "clean": {"rev-vdW-DF2": 3.54, "r²SCAN+rVV10": 3.82, "optB88-vdW": 3.73, "RPBE": 5.04}}, "rise_from_the_clean_face_eV": {"rev-vdW-DF2": 0.84, "r²SCAN+rVV10": 0.9, "optB88-vdW": 0.84, "RPBE": 0.87, "range": "0.06 eV, 7% of their mean size (0.06 eV without RPBE)", "signs": "agree"}, "in_rev-vdW-DF2": {"bonded": "C to 3 Ir; C to 1 Ir (×2); C to 2 Ir", "bonded_on_the_clean_face": "C to 3 Ir; C to 1 Ir (×2); C to 2 Ir", "bonds_to_the_slab_Å": {"C1–Ir(s)": [1.96, 2.02, 2.12], "C2–Ir(s)": [2.2], "C4–Ir(s)": [2.29], "C6–Ir(s)": [2.06, 2.12]}, "own_bonds_Å": {"C1–C2": 1.44, "C2–H3": 1.09, "C2–C4": 1.47, "C4–H5": 1.09, "C4–C6": 1.44, "C6–H7": 1.1}, "bader_charge_e": -0.46, "bader_charges_e": {"C1": -0.36, "C2": -0.05, "H3": 0.09, "C4": -0.04, "H5": 0.08, "C6": -0.25, "H7": 0.08}, "work_function_eV": {"the_layer_alone": 5.93, "with_it": 5.19}, "wavenumbers_cm-1": "191 250 336 376 486 512 521 577 751 784 816 873 948 1051 1115 1162 1284 1328 2923 3060 3079", "to_the_nearest_spectators_Å": ["C4–N(l) 3.69", "H7–N(l) 4.04", "H3–N(l) 4.19"], "structure_Å": "C1 0.00 0.00 1.25; C2 -1.18 -0.23 2.04; H3 -1.30 -1.06 2.73; C4 -1.98 1.00 2.18; H5 -2.74 1.08 2.96; C6 -1.35 2.17 1.61; H7 -1.39 3.12 2.18; Ir(s) -1.46 -0.81 -0.06; Ir(s) 0.00 1.69 0.13; Ir(s) 1.31 -0.76 -0.01; Ir(s) -2.75 1.64 0.11; N(l) -5.40 0.08 1.15; N(l) -1.41 7.02 1.15; N(l) -2.87 -4.62 1.15"}, "run_times": ["a search for a fragment's layers with the learned potential PET-MAD (116 atoms): 1,474 s on 16 vCPUs (AMD EPYC).", "anneals by molecular dynamics, and relaxations with a learned potential, and not DFT (100 atoms): 90 s on one shared H100.", "relaxations with a learned potential, and not DFT, 2 runs (100 to 107 atoms): 1 to 2 s each on one shared H100.", "rev-vdW-DF2 relaxation of a slab in our DFT code, 9 runs (100 to 107 atoms): 60 to 675 s each on 16 vCPUs (AMD EPYC, Intel Xeon).", "rev-vdW-DF2 single point on a slab in our DFT code, with a search for lower electronic states, 4 runs (100 to 107 atoms): 98 to 667 s each on 16 vCPUs (AMD EPYC, Intel Xeon).", "a search for a fragment's poses with the learned potential PET-MAD (103 atoms): 300 s on 16 vCPUs (AMD EPYC).", "a search for a fragment's poses among spectators with the learned potential PET-MAD (107 atoms): 319 s on 16 vCPUs (Intel Xeon).", "r²SCAN+rVV10 single point on a slab in our DFT code, with a search for lower electronic states, 2 runs (100 to 107 atoms): 194 to 343 s each on 16 vCPUs (AMD EPYC, Intel Xeon).", "optB88-vdW single point on a slab in our DFT code, with a search for lower electronic states, 2 runs (100 to 107 atoms): 56 to 290 s each on 16 vCPUs (AMD EPYC, Intel Xeon).", "RPBE single point on a slab in our DFT code, with a search for lower electronic states, 2 runs (100 to 107 atoms): 61 to 83 s each on 16 vCPUs (AMD EPYC, Intel Xeon).", "rev-vdW-DF2 force constants of an adsorbate by finite differences in our DFT code, 2 runs (107 atoms): 1,512 to 2,019 s each on 16 vCPUs (Intel Xeon)."]}